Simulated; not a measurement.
{"material": "amorphous SiO₂/largely crystalline HfO₂ with an oxide layer of 50% Sc and 50% Zr", "family": "dipole layers between amorphous silica and largely crystalline hafnia", "design": {"dopant": "Sc", "codopant": "Zr", "share": 50}, "added_cations_1e14_per_cm2": {"Sc": 3.63, "Zr": 3.63}, "method": "Learned potentials made this structure. NEP89 quenched the two films, and PET-MAD relaxed them, and then, with every mass set to 25 u, melted the middle of the stack at 5000 K, held it at 3200 K for 4.5 ps, cooled it to 1400 K in 9 ps and then to 100 K, and relaxed it. r²SCAN at 500 eV (PAW, Γ point, dipole correction) then relaxed it for up to 12 steps, towards 0.12 eV/Å. Atoms tagged 0 stayed where the potentials put them, and those tagged 2 moved as one body. The undoped stacks' and crystalline oxides' values were calculated beforehand in the DFT code, with the same PAW files. A threshold shift is the vacuum step of a blank, which is the same stack with a layer of HfO₂, less this stack's.", "check_against_measurements": "This method missed its check: for six elements, differences between mean shifts were 0.32 V off, where 0.25 was allowed and predicting no change gives 0.44. That supports a large change's direction, and not its size. The other quantities are unchecked. Measured with Sc alone, in other stacks: −0.05 V for a whole film of its oxide, with fixed charge taken out (Adachi et al., ECS Transactions 11(4), 157, 2007). No measured shift was compared for Zr.", "limits": "There is no silicon channel, gate metal or fixed charge, and the layer was put at the interface by hand. The potentials have no explicit long-range electrostatics. PET-MAD's energies favour large dipoles more than r²SCAN's do, so it probably exaggerates differences between layers. The slab's free faces can set its gap. The melt's height is fixed by an assumed volume for each oxide, which the added thickness mostly repeats.", "note": "This is one small glass. Its step scatters from glass to glass by 0.6 to 1.2 V, depending on the layer, so only the mean of many is a prediction. A state's shares are as the DFT code divides it among the atoms, and another division would give other shares.", "zero_of_the_shifts": "The blank only adds HfO₂ to HfO₂, which should shift nothing, yet its vacuum step lies 0.26 ± 0.05 V from that of the stack with no layer, for an unknown cause. So the zero of these shifts is unsure by about that much, and those from the blank were mostly more negative than the measured ones. This layer's mean shift is negative from the blank and positive from the stack with no layer, so the calculation doesn't show which way it moves a threshold.", "threshold_shift_of_all_cells_V": {"mean": -0.01, "standard_error": 0.059, "cells": 127, "mean_from_the_stack_with_no_layer": 0.251}, "r2SCAN": {"vacuum_step_hafnia_less_silica_eV": -1.715, "slab_gap_eV": 4.21, "highest_filled_state_shares": {"Si": 0.0, "O": 0.94, "Hf": 0.06, "Zr": 0.0, "Sc": 0.0}, "lowest_empty_state_shares": {"Si": 0.01, "O": 0.33, "Hf": 0.12, "Zr": 0.46, "Sc": 0.09}, "threshold_shift_V": 0.021, "largest_force_left_eV_per_angstrom": 0.989, "dopants": {"Sc": {"effective_coordination_number": 5.03, "oxygen_bond_angstrom": 2.108, "share_of_its_oxygens_on_Si": 0.44, "share_of_its_oxygens_on_Hf": 0.39}, "Zr": {"effective_coordination_number": 4.76, "oxygen_bond_angstrom": 2.062, "share_of_its_oxygens_on_Si": 0.29, "share_of_its_oxygens_on_Hf": 0.47}}, "Si_O_Si_bridges": 42, "oxygens_on_one_Si": 12, "O_O_bonds": 0}, "structure_from_the_learned_potentials": {"cell_angstrom": [10.5, 10.5, 29.0], "elements": "Si O O O O O Si O O O O O Si Si O Si O O O Si O O O Si O Si Si Si O O Si Si O Si Si Si O O O Si Si O Si O O Si O O O O O Si O Si O O O O Si O Si O Si O O O O O O O O O O O O O O O Hf Hf O O O O O Hf Hf Hf Hf O O O O O O O Hf O Hf Hf O Hf O Hf Hf O O O O O Hf O O O O O O Hf O O O Hf O O Hf Hf O Hf O O Hf O Hf Hf O Hf O O O O O O Hf Hf Zr O Zr O O Zr O O O O O O O Sc Sc O O Sc O O Sc Zr", "tags": "1101111100111111100001001000011101100010000010000010101010100010111001111112221212212121112122112122222122211121121221121211111222122122111222111111111111111111111111", "positions_angstrom": [[0.033, 2.583, 11.523], [1.381, 7.012, 18.177], [5.498, 1.942, 7.783], [6.181, 7.064, 11.182], [9.1, 2.715, 12.243], [3.857, 7.689, 9.941], [2.587, 6.836, 9.428], [10.396, 2.804, 15.688], [8.62, 5.064, 6.684], [3.021, 6.167, 7.99], [2.367, 10.164, 11.672], [7.685, 4.932, 11.663], [5.254, 8.256, 10.528], [7.796, 3.592, 12.544], [0.469, 4.075, 11.028], [7.743, 5.327, 14.996], [6.159, 5.547, 15.393], [2.45, 4.68, 5.781], [6.457, 4.384, 8.012], [3.416, 8.642, 6.244], [3.221, 0.674, 7.423], [8.035, 6.012, 9.325], [1.993, 8.897, 7.04], [6.089, 3.212, 6.961], [2.332, 4.603, 13.01], [8.752, 9.887, 7.306], [2.376, 6.126, 6.475], [6.188, 8.374, 7.795], [5.011, 3.895, 5.958], [3.824, 1.243, 9.835], [1.375, 5.145, 11.785], [3.747, 0.307, 11.213], [9.232, 0.253, 6.006], [7.647, 6.342, 10.879], [1.192, 2.95, 16.581], [0.744, 7.982, 7.567], [3.233, 3.182, 7.776], [9.786, 8.64, 7.478], [1.187, 7.622, 9.106], [7.53, 5.58, 7.799], [8.826, 3.444, 6.585], [0.48, 1.343, 7.624], [0.002, 1.269, 6.064], [3.533, 9.895, 5.214], [2.28, 5.847, 10.663], [3.462, 3.5, 6.177], [7.404, 2.807, 6.113], [4.726, 8.61, 7.178], [8.807, 0.345, 8.625], [3.287, 2.171, 5.27], [10.215, 8.274, 13.831], [3.953, 1.818, 8.325], [0.013, 0.154, 14.432], [2.821, 0.724, 5.817], [4.176, 1.487, 12.317], [9.991, 2.781, 5.657], [0.418, 6.143, 12.673], [9.069, 2.975, 8.127], [9.571, 7.06, 13.002], [6.768, 6.92, 7.377], [9.789, 1.638, 8.684], [0.836, 6.633, 6.637], [5.496, 1.974, 13.202], [7.237, 9.408, 7.132], [4.908, 9.64, 11.299], [10.363, 1.73, 10.168], [1.161, 2.044, 12.507], [3.229, 7.18, 5.563], [1.272, 0.677, 5.303], [8.805, 7.272, 11.582], [7.788, 3.958, 14.127], [6.224, 8.727, 9.335], [1.088, 5.326, 19.945], [9.015, 5.551, 20.008], [8.956, 1.857, 20.164], [10.096, 5.391, 23.737], [2.039, 5.397, 23.776], [7.608, 3.649, 21.968], [3.224, 0.946, 16.335], [0.891, 0.142, 23.357], [3.664, 10.315, 17.956], [10.134, 3.641, 21.779], [2.041, 8.89, 23.776], [3.623, 5.702, 15.886], [4.841, 5.403, 23.718], [10.446, 0.33, 19.792], [3.472, 8.896, 22.241], [10.488, 3.608, 19.704], [2.574, 5.395, 18.467], [3.703, 8.866, 20.081], [4.843, 1.902, 23.719], [0.957, 9.2, 16.747], [10.133, 7.143, 21.78], [4.882, 7.148, 21.759], [0.641, 6.293, 15.62], [2.615, 3.002, 15.719], [8.724, 5.399, 22.264], [6.267, 8.902, 19.824], [8.724, 1.899, 22.264], [0.892, 7.144, 23.358], [7.61, 7.151, 21.968], [6.132, 0.151, 23.351], [4.841, 8.9, 23.715], [2.439, 8.732, 18.356], [0.893, 3.642, 23.358], [2.353, 0.143, 21.958], [4.881, 3.646, 21.763], [6.294, 1.891, 19.719], [6.62, 7.161, 17.938], [3.752, 5.422, 20.109], [6.134, 3.65, 23.351], [9.243, 0.25, 18.191], [6.564, 0.074, 18.009], [7.281, 5.401, 23.781], [9.264, 7.388, 17.997], [2.356, 3.646, 21.961], [10.097, 8.899, 23.736], [7.828, 8.93, 18.416], [9.034, 3.574, 18.32], [2.043, 1.892, 23.776], [5.329, 8.975, 15.848], [6.134, 7.15, 23.348], [6.276, 5.361, 19.755], [1.015, 9.062, 19.69], [5.25, 7.15, 19.688], [7.825, 5.301, 18.292], [3.925, 7.18, 18.081], [3.473, 1.895, 22.244], [7.284, 1.902, 23.786], [7.606, 0.152, 21.969], [5.113, 3.577, 19.596], [7.281, 8.902, 23.782], [3.472, 5.398, 22.244], [5.009, 0.194, 19.601], [2.353, 7.146, 21.956], [8.724, 8.901, 22.262], [8.987, 8.85, 20.117], [1.027, 1.937, 19.782], [3.868, 1.87, 20.103], [4.88, 0.149, 21.762], [10.101, 1.893, 23.732], [10.132, 0.139, 21.777], [10.422, 7.13, 19.677], [7.768, 1.945, 18.331], [9.929, 0.79, 16.08], [6.53, 3.681, 17.821], [6.527, 0.081, 15.815], [6.511, 2.689, 12.184], [8.475, 6.47, 14.069], [2.221, 6.191, 14.511], [6.201, 0.762, 13.968], [8.498, 5.432, 16.397], [2.793, 0.537, 14.494], [1.338, 1.379, 17.135], [5.052, 1.658, 16.362], [2.534, 7.992, 14.015], [8.329, 9.252, 16.245], [5.183, 7.118, 16.341], [2.696, 2.504, 13.589], [4.722, 3.076, 14.126], [3.96, 3.94, 17.965], [4.881, 3.824, 16.093], [1.187, 3.99, 17.811], [7.997, 1.519, 16.289], [1.547, 9.706, 13.469], [10.093, 7.931, 16.032]]}, "structure_after_r2SCAN": {"cell_angstrom": [10.5, 10.5, 29.0], "elements": "Si O O O O O Si O O O O O Si Si O Si O O O Si O O O Si O Si Si Si O O Si Si O Si Si Si O O O Si Si O Si O O Si O O O O O Si O Si O O O O Si O Si O Si O O O O O O O O O O O O O O O Hf Hf O O O O O Hf Hf Hf Hf O O O O O O O Hf O Hf Hf O Hf O Hf Hf O O O O O Hf O O O O O O Hf O O O Hf O O Hf Hf O Hf O O Hf O Hf Hf O Hf O O O O O O Hf Hf Zr O Zr O O Zr O O O O O O O Sc Sc O O Sc O O Sc Zr", "tags": "1101111100111111100001001000011101100010000010000010101010100010111001111112221212212121112122112122222122211121121221121211111222122122111222111111111111111111111111", "positions_angstrom": [[-0.029, 2.559, 11.567], [1.509, 7.285, 18.094], [5.498, 1.942, 7.783], [6.157, 7.028, 11.153], [9.029, 2.661, 12.281], [3.824, 7.663, 9.974], [2.562, 6.819, 9.43], [10.504, 3.211, 15.41], [8.62, 5.064, 6.684], [3.021, 6.167, 7.99], [2.353, 10.239, 11.498], [7.787, 4.977, 11.606], [5.232, 8.232, 10.528], [7.776, 3.652, 12.5], [0.388, 4.072, 11.142], [7.712, 5.449, 14.918], [6.12, 5.606, 15.349], [2.45, 4.68, 5.781], [6.457, 4.384, 8.012], [3.416, 8.642, 6.244], [3.221, 0.674, 7.423], [8.056, 6.029, 9.295], [1.993, 8.897, 7.04], [6.089, 3.212, 6.961], [2.213, 4.715, 13.066], [8.752, 9.887, 7.306], [2.376, 6.126, 6.475], [6.188, 8.374, 7.795], [5.011, 3.895, 5.958], [3.889, 1.253, 9.818], [1.276, 5.21, 11.814], [3.784, 0.319, 11.166], [9.232, 0.253, 6.006], [7.652, 6.38, 10.833], [1.254, 3.242, 16.416], [0.744, 7.982, 7.567], [3.233, 3.182, 7.776], [9.786, 8.64, 7.478], [1.178, 7.625, 9.104], [7.53, 5.58, 7.799], [8.826, 3.444, 6.585], [0.48, 1.343, 7.624], [0.002, 1.269, 6.064], [3.533, 9.895, 5.214], [2.196, 5.821, 10.647], [3.462, 3.5, 6.177], [7.404, 2.807, 6.113], [4.726, 8.61, 7.178], [8.807, 0.345, 8.625], [3.287, 2.171, 5.27], [10.074, 8.567, 13.568], [3.953, 1.818, 8.325], [0.059, 0.036, 14.9], [2.821, 0.724, 5.817], [4.179, 1.509, 12.258], [9.991, 2.781, 5.657], [0.336, 6.286, 12.639], [9.069, 2.975, 8.127], [9.477, 7.228, 12.919], [6.768, 6.92, 7.377], [9.789, 1.638, 8.684], [0.836, 6.633, 6.637], [5.494, 2.063, 13.09], [7.237, 9.408, 7.132], [4.904, 9.621, 11.309], [10.336, 1.757, 10.177], [1.043, 1.92, 12.565], [3.229, 7.18, 5.563], [1.272, 0.677, 5.303], [8.755, 7.402, 11.471], [7.767, 4.054, 14.07], [6.197, 8.715, 9.338], [1.149, 5.553, 19.813], [9.082, 5.835, 19.767], [8.994, 2.02, 20.074], [10.166, 5.614, 23.633], [2.109, 5.62, 23.672], [7.677, 3.872, 21.864], [2.899, 0.828, 16.269], [0.961, 0.365, 23.252], [3.756, 10.603, 18.018], [10.203, 3.864, 21.675], [2.11, 9.114, 23.672], [3.465, 6.022, 15.824], [4.91, 5.626, 23.614], [10.502, 0.566, 19.655], [3.541, 9.119, 22.137], [10.552, 3.861, 19.583], [2.643, 5.625, 18.344], [3.858, 9.056, 20.051], [4.912, 2.126, 23.615], [1.784, 9.587, 16.576], [10.203, 7.366, 21.676], [4.952, 7.371, 21.655], [0.532, 6.936, 15.504], [2.666, 3.122, 15.606], [8.794, 5.622, 22.16], [6.372, 9.079, 19.701], [8.793, 2.122, 22.159], [0.961, 7.367, 23.254], [7.679, 7.374, 21.864], [6.202, 0.374, 23.247], [4.91, 9.123, 23.611], [2.668, 8.92, 18.362], [0.962, 3.866, 23.254], [2.423, 0.366, 21.854], [4.951, 3.869, 21.659], [6.339, 2.094, 19.764], [6.787, 7.303, 17.841], [3.809, 5.594, 20.017], [6.203, 3.873, 23.247], [9.367, 0.599, 17.944], [6.614, 0.313, 17.969], [7.35, 5.624, 23.677], [9.578, 7.984, 17.734], [2.425, 3.869, 21.857], [10.166, 9.122, 23.631], [7.882, 9.106, 18.224], [9.092, 3.691, 18.197], [2.112, 2.115, 23.672], [5.295, 9.073, 15.823], [6.203, 7.374, 23.244], [6.34, 5.518, 19.688], [1.11, 9.333, 19.561], [5.402, 7.325, 19.632], [7.811, 5.365, 18.166], [4.083, 7.336, 18.054], [3.542, 2.119, 22.14], [7.353, 2.125, 23.682], [7.675, 0.375, 21.865], [5.102, 3.765, 19.521], [7.35, 9.125, 23.678], [3.541, 5.621, 22.139], [5.094, 0.398, 19.546], [2.422, 7.369, 21.852], [8.793, 9.125, 22.158], [9.048, 9.127, 19.972], [1.07, 2.186, 19.676], [3.904, 2.104, 20.016], [4.95, 0.372, 21.658], [10.17, 2.116, 23.628], [10.201, 0.362, 21.673], [10.498, 7.424, 19.502], [7.742, 2.109, 18.347], [9.705, 1.42, 15.993], [6.523, 3.767, 17.822], [6.361, 0.265, 15.757], [6.463, 2.818, 12.053], [8.365, 6.595, 13.939], [2.089, 6.491, 14.425], [6.25, 0.888, 13.864], [8.48, 5.525, 16.312], [2.689, 0.695, 14.319], [1.184, 1.705, 17.013], [4.807, 1.645, 16.205], [2.403, 8.245, 13.777], [8.242, 9.568, 16.121], [5.176, 7.2, 16.267], [2.696, 2.594, 13.531], [4.709, 3.169, 13.991], [3.994, 4.154, 17.836], [4.805, 3.758, 15.992], [1.219, 4.296, 17.62], [7.758, 1.869, 16.196], [1.453, 9.958, 13.241], [10.323, 8.723, 15.839]]}, "run_times": ["melt and quench of 2 cells with the learned potential PET-MAD, 64 runs (166 atoms): 2,042 to 5,586 s each on 4 vCPUs (AMD EPYC, Intel Xeon).", "r²SCAN relaxation, 128 runs (166 atoms): 121 to 901 s each on 16 vCPUs (AMD EPYC, Intel Xeon).", "HSE06 single point, 4 runs (166 atoms): 577 to 1,641 s each on 16 vCPUs (AMD EPYC, Intel Xeon)."]}